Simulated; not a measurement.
{"step": "cyclo[CH2CH2CHCHCH2CHCHCH]* → cyclo[CCH2CH2CHCHCHCH2CH]* + H*", "face": "IrAl(110)", "about": "Part of a network of reactions for the thermal atomic layer deposition of IrAl on itself. The slab was cut from the crystal at rev-vdW-DF2's lattice (a = 3.006 Å), and is 6.5 Å thick, with its lowest 50% of atoms held and Al and Ir outermost. In rev-vdW-DF2 it had the lowest surface energy, by only 1 to 3%, of 8 endings of 5 low-index faces that aren't polar, each in its smallest cell, at chemical potentials midway between those of the film's equilibria with its two neighbouring solids. In rev-vdW-DF2's tests of this slab with Cl, CO and an adatom, a finer k-mesh than the energies' moved an energy of adsorption by up to 0.04 eV (2.2%), a wider cell (where the site was the same) by 0.02 eV (1.0%), and more held layers by 0.08 eV (4.1%), where the percentages are of those energies' mean size.", "method": "Plane-wave PAW DFT in our DFT code. rev-vdW-DF2 made the structures and vibrations, from starts that learned potentials proposed, and r²SCAN+rVV10, optB88-vdW and RPBE are single points on those structures. optB88-vdW is close kin to rev-vdW-DF2, so their agreement shows little, and RPBE has no dispersion, so it binds large fragments too weakly. A star marks what is adsorbed. Each fragment is alone in its cell on a clean face, where a film that grows is crowded and rough. Energies are electronic, with no zero-point energy unless they say so. The slab is Al32Ir32, with its lowest 32 atoms held, in a cell of 1.02 nm² by 22.5 Å, with a dipole correction. Its k-mesh is 2×2 shifted for structures and 3×3 for energies, which are extrapolated from a Gaussian smearing of 0.2 eV. Each energy had a search for lower electronic states. rev-vdW-DF2's also tested for a magnet, and the other methods have spin only where it found one. Wavenumbers are with the slab held still, so by the reduced mass the stretch of a bond to one of its atoms is too low, by up to about half where that atom is much the lighter. Reactants and products are each at their lowest found, and apart, from runs that aren't among those timed here. Atoms count as bonded within 1.22 times the sum of their covalent radii plus 0.1 Å, and hollows of different stacking aren't told apart.", "search": "The learned potential PET-MAD began 18 scans and 40 guesses with the bonds half made, and refined the lowest, which it also tried at 24 other places. Another learned potential climbed from 32 copies of the lowest tops. DFT tried 1 of the lowest paths, and a lower one may exist. Moves between sites and conformers are taken to be faster than the step. One calculator jumped between all these structures, which is the likely cause of any warning on its trajectory's energy.", "known_errors": ["Against 15 barriers of small molecules on Ru, Rh, Ir and NiAl, derived from measurements (three are those of functionals that match molecular beams, one of them RPBE), the mean absolute error was 0.41 eV (46% of the mean size) in rev-vdW-DF2, 0.50 (55%) in r²SCAN+rVV10, 0.35 (39%) in optB88-vdW and 0.16 (18%) in RPBE. On average rev-vdW-DF2 put the 7 from the gas 0.56 eV (77%) too low, the 5 splittings on the surface 0.29 eV (31%) too low and the 3 recombinations 0.28 eV (22%) too high. In rev-vdW-DF2, 29 differences between them of over 0.2 eV (0.87 on average) were 58% off, and 86% had the right sign. So rev-vdW-DF2 missed our pass mark (0.2 eV and 25%, with differences under 50% off and 85% right in sign). RPBE met it. Trends between faces are barely tested. No measured case had a halogen, a precursor or a large ligand, or was on Mo or a silicide.", "A random 162 steps were searched again on PET-MAD alone, about three times as hard and from another seed. In rev-vdW-DF2 its top was over 0.1 eV lower (about 14% of a typical barrier) in 24, and that much higher in 11. Only 10 of the lower ones were converged saddles that lead to the products, and those were at most 0.5 eV lower.", "As a test of the program alone, VASP made r²SCAN+rVV10 single points on the same structures for 1099 steps of smaller fragments without spin. Its barriers differed from our DFT code's by a mean 0.004 eV (0.6% of their mean size), and by at most 0.03."], "outcome": "The top is a saddle that was converged on DFT's forces, with a negative curvature along its mode. DFT relaxations from its two sides gave the structures before and after it. Those could stop at 0.05 eV/Å, so either may be a shelf and no true minimum.", "top_above_the_reactants_eV": {"rev-vdW-DF2": 0.43, "r²SCAN+rVV10": 0.38, "optB88-vdW": 0.59, "RPBE": 0.54, "range": "0.21 eV, 43% of their mean size (0.21 eV without RPBE)"}, "reaction_energy_eV": {"rev-vdW-DF2": -0.26, "r²SCAN+rVV10": -0.32, "optB88-vdW": -0.14, "RPBE": -0.17, "range": "0.18 eV, 81% of their mean size (0.18 eV without RPBE)", "signs": "agree"}, "rates": {"about": "By transition-state theory, at kT/h over the highest in free energy of the top and the two sides, with no tunnelling, diffusion or count of equivalent paths. Where two fragments meet, a constant is per site, and is to be multiplied by both coverages. The adsorbate's atoms vibrate harmonically on a rigid slab, with imaginary modes and those under 50 cm⁻¹ raised to that, which understates the entropy of what is loosely bound.", "°C": [200, 300, 400], "forward": {"rev-vdW-DF2_zero_point_change_to_the_top_eV": -0.2, "rev-vdW-DF2_prefactor_over_the_top_at_300_°C_per_s": "4.0e+12", "log10_rate_constant_per_s": {"rev-vdW-DF2": [10.0, 10.5, 10.9], "r²SCAN+rVV10": [10.5, 10.9, 11.2], "optB88-vdW": [8.4, 9.2, 9.7], "RPBE": [8.9, 9.6, 10.1], "range": [2.1, 1.7, 1.5], "range_without_RPBE": [2.1, 1.7, 1.5]}}, "backward": {"rev-vdW-DF2_zero_point_change_to_the_top_eV": 0.0, "rev-vdW-DF2_prefactor_over_the_top_at_300_°C_per_s": "3.0e+12", "log10_rate_constant_per_s": {"rev-vdW-DF2": [5.1, 6.4, 7.3], "r²SCAN+rVV10": [5.0, 6.3, 7.2], "optB88-vdW": [4.8, 6.1, 7.1], "RPBE": [5.0, 6.3, 7.2], "range": [0.3, 0.3, 0.2], "range_without_RPBE": [0.3, 0.3, 0.2]}}}, "in_rev-vdW-DF2": {"apart": {"cyclo[CH2CH2CHCHCH2CHCHCH]*": "C to 1 Al and 1 Ir; C to 1 Ir (×3); C to 1 Al", "cyclo[CCH2CH2CHCHCHCH2CH]*": "C to 1 Al and 1 Ir (×2); H to 1 Ir; C to 1 Ir (×3)", "H*": "H to 1 Ir"}, "along_the_path": {"before": {"eV_against_the_top_on_the_structures_mesh": -0.3, "parting_C10–H11_Å": 1.11, "bonded": "C to 1 Ir (×3); C to 1 Al and 1 Ir (×2)"}, "top": {"eV_against_the_top_on_the_structures_mesh": 0.0, "parting_C10–H11_Å": 1.52, "bonded": "C to 1 Ir (×3); C to 1 Al and 1 Ir (×2); H to 1 Ir (×2)"}, "after": {"eV_against_the_top_on_the_structures_mesh": -0.39, "parting_C10–H11_Å": 2.39, "bonded": "C to 1 Ir (×3); C to 1 Al and 1 Ir (×2); H to 1 Ir (×2)"}}, "at_the_top": {"bonds_to_the_slab_Å": {"C1–Ir(s)": [2.26], "C3–Ir(s)": [2.24], "C8–Al(s)": [2.27], "C8–Ir(s)": [2.3], "H9–Ir(s)": [1.85], "C10–Ir(s)": [2.15], "C10–Al(s)": [2.27], "H11–Ir(s)": [1.68], "C18–Ir(s)": [2.19]}, "own_bonds_Å": {"C1–C3": 1.44, "C3–C5": 1.54, "C5–C8": 1.52, "C8–H9": 1.21, "C8–C10": 1.41, "C10–C12": 1.51, "C12–C15": 1.54, "C1–C18": 1.5, "C15–C18": 1.54}, "bader_charge_e": -0.77, "bader_charges_e": {"C1": -0.11, "C3": -0.12, "C5": 0.04, "C8": -0.32, "C10": -0.33, "C12": 0.04, "C15": 0.05, "C18": -0.09}, "work_function_eV": {"clean": 5.22, "with_it": 3.96}, "d_band_centre_of_the_bonded_atoms_when_clean_eV": -1.69, "largest_move_of_a_slab_atom_Å": 0.22, "wavenumbers_cm-1": "870i 121 140 184 195 253 289 305 314 346 390 401 487 554 577 644 657 677 755 794 807 832 852 925 929 954 991 1010 1015 1061 1109 1126 1167 1179 1220 1224 1264 1291 1311 1331 1350 1389 1404 1414 1427 1440 1836 1913 2866 2881 2900 2908 2941 2947 2958 2974 3019", "structure_Å": "C1 0.00 0.00 2.00; H2 0.99 -0.33 2.35; C3 -0.21 1.42 2.07; H4 0.67 1.97 2.43; C5 -1.49 2.13 2.53; H6 -1.72 1.78 3.56; H7 -1.26 3.20 2.62; C8 -2.74 2.02 1.67; H9 -3.35 3.06 1.64; C10 -3.57 0.88 1.61; H11 -5.04 1.26 1.52; C12 -3.53 -0.27 2.59; H13 -4.05 0.07 3.52; H14 -4.19 -1.07 2.20; C15 -2.19 -0.91 3.02; H16 -2.46 -1.91 3.38; H17 -1.79 -0.37 3.89; C18 -1.03 -1.09 2.02; H19 -0.51 -2.00 2.36; Ir(s) 0.32 0.90 -0.05; Al(s) -2.23 0.87 -0.22; Ir(s) -3.14 3.32 -0.18; Ir(s) -4.85 0.95 -0.12; Ir(s) -1.37 -1.52 -0.10"}}, "run_times": ["a search for a fragment's poses with the learned potential PET-MAD (83 atoms): 415 s on 16 vCPUs (AMD EPYC).", "a search for a step's saddles with the learned potential PET-MAD (83 atoms): 534 s on 16 vCPUs (Intel Xeon).", "rev-vdW-DF2 search for a saddle and its ends in our DFT code, with the learned potential PET-MAD choosing the steps (83 atoms): 208 s on 16 vCPUs (AMD EPYC).", "rev-vdW-DF2 relaxation of a slab in our DFT code (64 atoms): 18 s on 16 vCPUs (AMD EPYC).", "rev-vdW-DF2 single point on a slab in our DFT code, with a search for lower electronic states, 3 runs (64 to 83 atoms): 18 to 250 s each on 16 vCPUs (AMD EPYC, Intel Xeon).", "r²SCAN+rVV10 single point on a slab in our DFT code, with a search for lower electronic states, 2 runs (64 to 83 atoms): 67 to 128 s each on 16 vCPUs (AMD EPYC).", "optB88-vdW single point on a slab in our DFT code, with a search for lower electronic states, 2 runs (64 to 83 atoms): 24 to 37 s each on 16 vCPUs (AMD EPYC).", "RPBE single point on a slab in our DFT code, with a search for lower electronic states, 2 runs (64 to 83 atoms): 18 to 42 s each on 16 vCPUs (AMD EPYC, Intel Xeon).", "searches for saddles and their ends with a learned potential, and not DFT (83 atoms): 19 s on one shared H100.", "rev-vdW-DF2 force constants of an adsorbate by finite differences in our DFT code, 4 runs (83 atoms): 272 to 648 s each on 16 vCPUs (AMD EPYC, Intel Xeon)."]}